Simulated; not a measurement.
{"material": "amorphous Si₃N₄ on GaN", "family": "amorphous insulators on GaN and silicon carbide", "design": {"channel": "GaN", "host": "Si", "guest": null, "share": 0.4, "nitrogen": 1}, "what": "one cell of amorphous Si₃N₄", "formula": "N76Si57", "method": "Quenched from the melt with the learned potential PET-MAD, which also gave the vibrations, and relaxed with its cell in r²SCAN (our DFT code). The gap with vibrations is from one snapshot, so its difference from the gap at rest is noisy. A gap is at Γ. It passes over one filled level for every 20 anions, and up to as many empty ones that are spread over fewer than ten atoms. The optical permittivity is from r²SCAN in VASP.", "check_against_measurements": {"summary": "Barriers for holes were compared with 18 photoemission values from three groups, mostly of simple oxides on GaN. A change of insulator within one group's values was 0.63 eV off, against 1.03 eV for predicting no change, but among the metal oxides alone it was hardly better than predicting no change. Barriers for electrons failed the same check (1.6 eV off, no better than no change), and oxynitrides, the interface's own dipole and the other properties are unchecked.", "properties": {"barrier for holes": {"bar": "missed, with an error in a change of 0.63 eV, where 0.5 was allowed and predicting no change gives 1.03", "least_change_taken_as_resolved": "0.65 eV"}}, "failed": {"barrier for electrons": "an error in a change of 1.63 eV, against a bar of 0.50 and 1.60 for predicting no change"}}, "known_limit": "Against 12 measured cases on GaN and SiC, ten of this method's conduction edges were within about 0.8 eV, as often high as low. MgO's was about 3 eV too low, and that of an oxide of Al and Ti 1.5 eV too high. So a change in the barrier for electrons between insulators was no better than predicting none.", "caveats": ["By our own rule, a cell is partly crystallised if its cations' strongest Bragg peak is over half a perfect crystal's. Glassy ones have 0.15 to 0.4 of it, and some lie between.", "The hybrid's gaps of these glasses can miss those of real films by about 2 eV either way. Silica's is 9.9 eV against a measured 8.9 (Afanas'ev and Stesmans, 2000), and MgO's barriers on GaN are 2.3 eV for holes and 0.1 for electrons, against a measured 1.2 and 2.8 (Supardan and colleagues, 2019)."], "quench_ps": 14.1, "partly_crystallised": false, "density_g_cm3": 2.791, "optical_permittivity_zz": 3.832, "gap_ev": {"r2scan": 3.326, "hse06": 4.215, "dielectric_dependent_pbe0": 5.065, "dielectric_dependent_pbe0_with_vibrations": 4.549}, "cations": {"Si": {"anions_around": 4.0, "median_bond_angstrom": 1.738}}, "largest_force_left_ev_angstrom": 0.059, "structure_from_learned_potential": {"lattice_angstrom": [[11.682, 0.0, 0.0], [0.0, 11.682, 0.0], [0.0, 0.0, 11.682]], "sites_fractional": [["N", 0.4349, 0.8038, 0.1684], ["Si", 0.633, 0.283, 0.021], ["Si", 0.0984, 0.8668, 0.5895], ["Si", 0.8038, 0.288, 0.8133], ["N", 0.0357, 0.3832, 0.708], ["N", 0.0953, 0.4112, 0.2274], ["N", 0.8054, 0.6546, 0.3672], ["N", 0.9641, 0.7998, 0.2668], ["Si", 0.1759, 0.3264, 0.9235], ["N", 0.7376, 0.4175, 0.2818], ["Si", 0.0132, 0.6612, 0.7111], ["N", 0.8885, 0.5816, 0.192], ["N", 0.6914, 0.7137, 0.5592], ["Si", 0.3944, 0.5878, 0.8973], ["N", 0.8187, 0.9692, 0.6993], ["N", 0.8301, 0.5909, 0.9728], ["N", 0.8149, 0.8975, 0.4359], ["Si", 0.8638, 0.242, 0.437], ["Si", 0.8107, 0.3072, 0.2023], ["N", 0.4249, 0.6854, 0.7901], ["N", 0.6199, 0.8077, 0.3468], ["N", 0.2962, 0.4866, 0.3607], ["Si", 0.1485, 0.3005, 0.1481], ["N", 0.6583, 0.4311, 0.0342], ["N", 0.7108, 0.252, 0.4437], ["Si", 0.1273, 0.6624, 0.9564], ["N", 0.6306, 0.5803, 0.7104], ["N", 0.6897, 0.2367, 0.8947], ["Si", 0.4946, 0.8107, 0.8127], ["Si", 0.0744, 0.8677, 0.3366], ["Si", 0.674, 0.0722, 0.1898], ["Si", 0.3971, 0.7339, 0.0326], ["N", 0.4669, 0.5755, 0.5631], ["Si", 0.7766, 0.9232, 0.0501], ["Si", 0.5421, 0.7144, 0.2629], ["N", 0.1033, 0.1529, 0.665], ["Si", 0.2875, 0.8367, 0.4488], ["Si", 0.4845, 0.5778, 0.7121], ["N", 0.4436, 0.4578, 0.1403], ["Si", 0.1383, 0.0796, 0.7909], ["N", 0.2184, 0.8662, 0.3145], ["N", 0.2384, 0.9075, 0.5662], ["Si", 0.5651, 0.5335, 0.0859], ["Si", 0.37, 0.5945, 0.4512], ["Si", 0.1116, 0.8728, 0.8374], ["N", 0.0484, 0.5836, 0.5873], ["N", 0.8891, 0.3635, 0.5225], ["Si", 0.642, 0.3795, 0.3853], ["N", 0.4906, 0.2838, 0.9851], ["Si", 0.614, 0.1323, 0.4526], ["N", 0.6059, 0.0557, 0.7564], ["N", 0.6322, 0.6174, 0.191], ["N", 0.0027, 0.9965, 0.3194], ["Si", 0.4111, 0.2823, 0.4258], ["N", 0.9092, 0.1882, 0.8025], ["Si", 0.7392, 0.7688, 0.4328], ["Si", 0.3179, 0.954, 0.6793], ["Si", 0.9433, 0.6608, 0.305], ["Si", 0.4204, 0.4817, 0.2813], ["Si", 0.346, 0.9014, 0.2546], ["N", 0.6477, 0.8124, 0.7894], ["Si", 0.4329, 0.3411, 0.8546], ["N", 0.1236, 0.8031, 0.9563], ["N", 0.3092, 0.3697, 0.932], ["N", 0.4973, 0.6284, 0.9999], ["N", 0.9051, 0.2279, 0.2956], ["N", 0.8831, 0.1246, 0.5193], ["N", 0.4987, 0.3755, 0.3523], ["N", 0.3049, 0.2111, 0.3533], ["N", 0.716, 0.282, 0.6909], ["Si", 0.7072, 0.949, 0.7933], ["Si", 0.3852, 0.3483, 0.0618], ["N", 0.4128, 0.8956, 0.3885], ["N", 0.318, 0.2989, 0.5487], ["Si", 0.9015, 0.6745, 0.0687], ["N", 0.0053, 0.9706, 0.5766], ["Si", 0.8607, 0.9803, 0.5565], ["N", 0.7876, 0.9881, 0.9133], ["N", 0.8406, 0.8007, 0.0601], ["N", 0.8418, 0.4194, 0.858], ["N", 0.7998, 0.9917, 0.1872], ["N", 0.0439, 0.6079, 0.066], ["N", 0.3885, 0.075, 0.6406], ["N", 0.4481, 0.8851, 0.6967], ["N", 0.08, 0.7913, 0.7114], ["N", 0.0939, 0.3688, 0.0279], ["Si", 0.6153, 0.2023, 0.7716], ["N", 0.1423, 0.2101, 0.8576], ["Si", 0.4764, 0.9382, 0.0745], ["N", 0.6116, 0.9847, 0.0858], ["Si", 0.0103, 0.4698, 0.1154], ["Si", 0.1454, 0.4723, 0.3476], ["N", 0.1306, 0.1624, 0.2007], ["N", 0.2661, 0.6904, 0.4806], ["N", 0.6032, 0.0614, 0.3221], ["N", 0.4594, 0.6174, 0.3332], ["Si", 0.0312, 0.138, 0.3045], ["N", 0.8811, 0.381, 0.0967], ["N", 0.2288, 0.9665, 0.7917], ["N", 0.2834, 0.6408, 0.9799], ["N", 0.8601, 0.6537, 0.7365], ["N", 0.5079, 0.2123, 0.5082], ["Si", 0.4112, 0.2136, 0.6219], ["Si", 0.8939, 0.038, 0.8189], ["Si", 0.0239, 0.4303, 0.5747], ["N", 0.0965, 0.1654, 0.4365], ["Si", 0.7566, 0.5643, 0.2581], ["N", 0.0676, 0.7947, 0.4684], ["Si", 0.798, 0.4525, 0.9962], ["Si", 0.8978, 0.5593, 0.8472], ["Si", 0.2023, 0.2646, 0.4611], ["N", 0.0445, 0.5962, 0.8403], ["N", 0.5973, 0.9991, 0.5242], ["N", 0.3624, 0.0209, 0.1698], ["Si", 0.0357, 0.2517, 0.7514], ["Si", 0.6195, 0.582, 0.5625], ["N", 0.6965, 0.2177, 0.1451], ["N", 0.069, 0.5981, 0.356], ["Si", 0.878, 0.9233, 0.2927], ["N", 0.445, 0.8552, 0.9542], ["Si", 0.116, 0.6596, 0.4802], ["Si", 0.7194, 0.6992, 0.7098], ["Si", 0.0296, 0.1074, 0.5503], ["N", 0.4789, 0.2577, 0.7462], ["Si", 0.7487, 0.3514, 0.5706], ["Si", 0.284, 0.1485, 0.2178], ["N", 0.668, 0.457, 0.5076], ["N", 0.2935, 0.2691, 0.1351], ["Si", 0.5187, 0.0034, 0.6501], ["Si", 0.5566, 0.9332, 0.3953], ["N", 0.0285, 0.9966, 0.842], ["N", 0.12, 0.3903, 0.4661], ["N", 0.4376, 0.4783, 0.8086]]}, "structure_after_r2scan": {"lattice_angstrom": [[11.556, 0.054, -0.168], [0.054, 11.647, -0.0], [-0.168, -0.0, 11.785]], "sites_fractional": [["N", 0.4327, 0.8016, 0.1683], ["Si", 0.6328, 0.2826, 0.0195], ["Si", 0.1009, 0.8632, 0.5909], ["Si", 0.8036, 0.2897, 0.8131], ["N", 0.0415, 0.3846, 0.7096], ["N", 0.0953, 0.4115, 0.2257], ["N", 0.8054, 0.6532, 0.3672], ["N", 0.9602, 0.7995, 0.269], ["Si", 0.1706, 0.3329, 0.9203], ["N", 0.7381, 0.4173, 0.2816], ["Si", 0.0167, 0.6582, 0.7128], ["N", 0.8882, 0.5815, 0.1916], ["N", 0.6922, 0.7131, 0.5593], ["Si", 0.3924, 0.589, 0.8937], ["N", 0.8203, 0.969, 0.7008], ["N", 0.8306, 0.5919, 0.9713], ["N", 0.8153, 0.8964, 0.4378], ["Si", 0.8655, 0.2413, 0.4378], ["Si", 0.8105, 0.3083, 0.2018], ["N", 0.4251, 0.6864, 0.7885], ["N", 0.6199, 0.8075, 0.3459], ["N", 0.2962, 0.4864, 0.358], ["Si", 0.1453, 0.3007, 0.1448], ["N", 0.6563, 0.4315, 0.0315], ["N", 0.7116, 0.2522, 0.4438], ["Si", 0.1262, 0.6629, 0.9582], ["N", 0.6318, 0.5807, 0.7103], ["N", 0.6904, 0.2396, 0.8941], ["Si", 0.4959, 0.8114, 0.8137], ["Si", 0.0731, 0.866, 0.338], ["Si", 0.6707, 0.0744, 0.1912], ["Si", 0.3965, 0.7335, 0.0309], ["N", 0.4669, 0.5728, 0.5629], ["Si", 0.7749, 0.9273, 0.0514], ["Si", 0.541, 0.7127, 0.2634], ["N", 0.1067, 0.1533, 0.6659], ["Si", 0.2891, 0.8359, 0.4492], ["Si", 0.4839, 0.5779, 0.7111], ["N", 0.4428, 0.4569, 0.1397], ["Si", 0.1425, 0.0802, 0.7926], ["N", 0.2171, 0.863, 0.3148], ["N", 0.2399, 0.906, 0.5651], ["Si", 0.5634, 0.5324, 0.0855], ["Si", 0.3709, 0.5924, 0.4484], ["Si", 0.1146, 0.8726, 0.8366], ["N", 0.0512, 0.5826, 0.5888], ["N", 0.8911, 0.361, 0.5259], ["Si", 0.6442, 0.3804, 0.3841], ["N", 0.4884, 0.2823, 0.9841], ["Si", 0.6138, 0.1323, 0.4534], ["N", 0.6075, 0.0565, 0.7549], ["N", 0.6302, 0.6168, 0.1911], ["N", 0.0021, 0.9962, 0.3216], ["Si", 0.4129, 0.2827, 0.427], ["N", 0.9102, 0.1896, 0.8005], ["Si", 0.7398, 0.7672, 0.4342], ["Si", 0.319, 0.9554, 0.678], ["Si", 0.942, 0.6605, 0.3063], ["Si", 0.4203, 0.4797, 0.2798], ["Si", 0.3435, 0.8989, 0.2548], ["N", 0.6503, 0.8122, 0.7903], ["Si", 0.4298, 0.3427, 0.8547], ["N", 0.1189, 0.8039, 0.9554], ["N", 0.3064, 0.3747, 0.931], ["N", 0.497, 0.6278, 0.9981], ["N", 0.9046, 0.2288, 0.2977], ["N", 0.8849, 0.123, 0.519], ["N", 0.4995, 0.3721, 0.3509], ["N", 0.3055, 0.2118, 0.3525], ["N", 0.7134, 0.2836, 0.6908], ["Si", 0.71, 0.9489, 0.7935], ["Si", 0.3831, 0.347, 0.0602], ["N", 0.413, 0.8951, 0.3882], ["N", 0.3193, 0.3004, 0.5457], ["Si", 0.8997, 0.6769, 0.0694], ["N", 0.0077, 0.9689, 0.5811], ["Si", 0.8615, 0.9799, 0.5592], ["N", 0.7909, 0.9898, 0.9139], ["N", 0.8333, 0.8014, 0.0621], ["N", 0.842, 0.4207, 0.858], ["N", 0.7968, 0.9928, 0.1898], ["N", 0.0438, 0.6121, 0.068], ["N", 0.3877, 0.0756, 0.6368], ["N", 0.4503, 0.8858, 0.6969], ["N", 0.0851, 0.7877, 0.7125], ["N", 0.0902, 0.3715, 0.0259], ["Si", 0.6144, 0.2031, 0.7715], ["N", 0.1447, 0.2107, 0.8593], ["Si", 0.4723, 0.9395, 0.0755], ["N", 0.6076, 0.9893, 0.085], ["Si", 0.0077, 0.4733, 0.116], ["Si", 0.1443, 0.4709, 0.3473], ["N", 0.1282, 0.1639, 0.2022], ["N", 0.268, 0.6894, 0.4795], ["N", 0.6014, 0.0626, 0.3227], ["N", 0.4613, 0.6153, 0.334], ["Si", 0.0312, 0.1374, 0.3055], ["N", 0.8789, 0.3818, 0.0972], ["N", 0.2331, 0.9649, 0.7908], ["N", 0.2825, 0.6417, 0.9767], ["N", 0.8627, 0.6531, 0.7358], ["N", 0.5113, 0.2135, 0.5132], ["Si", 0.4118, 0.2146, 0.6213], ["Si", 0.8961, 0.0401, 0.82], ["Si", 0.0262, 0.4297, 0.5754], ["N", 0.0988, 0.1624, 0.4382], ["Si", 0.7564, 0.5636, 0.2579], ["N", 0.0669, 0.7933, 0.4691], ["Si", 0.7962, 0.4534, 0.9939], ["Si", 0.8983, 0.5597, 0.8482], ["Si", 0.2027, 0.264, 0.4589], ["N", 0.0466, 0.5935, 0.843], ["N", 0.5973, 0.9989, 0.5236], ["N", 0.3601, 0.0182, 0.1704], ["Si", 0.0373, 0.2514, 0.7499], ["Si", 0.6196, 0.5811, 0.5634], ["N", 0.6955, 0.2183, 0.1447], ["N", 0.0686, 0.5972, 0.3581], ["Si", 0.8753, 0.9236, 0.2962], ["N", 0.4442, 0.855, 0.9551], ["Si", 0.1173, 0.6581, 0.4821], ["Si", 0.7202, 0.7001, 0.7098], ["Si", 0.0332, 0.1048, 0.5507], ["N", 0.4752, 0.2576, 0.7484], ["Si", 0.7491, 0.3498, 0.5713], ["Si", 0.2825, 0.1494, 0.2178], ["N", 0.67, 0.458, 0.5061], ["N", 0.2918, 0.2666, 0.1311], ["Si", 0.5198, 0.0033, 0.648], ["Si", 0.5576, 0.9336, 0.3947], ["N", 0.0326, 0.9978, 0.8414], ["N", 0.119, 0.3902, 0.465], ["N", 0.4339, 0.4791, 0.8055]]}, "run_times": ["r²SCAN and HSE06 on the channel's crystal in our DFT code (4 atoms): 11 s on 16 vCPUs (Intel Xeon).", "melt, quench and vibrations of the glass with PET-MAD, 6 runs (133 atoms): 1,193 to 2,616 s each on 4 vCPUs (AMD EPYC, Intel Xeon).", "r²SCAN relaxation of the glass in our DFT code, 4 runs (133 atoms): 79 to 290 s each on 16 vCPUs (AMD EPYC, Intel Xeon).", "levels of the glass in our DFT code, once with HSE06 and twice with dielectric-dependent PBE0, 4 runs (133 atoms): 159 to 554 s each on 16 vCPUs (AMD EPYC).", "r²SCAN relaxation of the glass in our DFT code, with no result, 2 runs: 426 to 489 s each on 16 vCPUs (AMD EPYC, Intel Xeon).", "melt and quench of the insulator on the channel with PET-MAD, 10 runs (314 atoms): 800 to 1,929 s each on 16 vCPUs (AMD EPYC, Intel Xeon).", "r²SCAN relaxation of the stack in our DFT code, 10 runs (404 atoms): 319 to 2,938 s each on 16 vCPUs (AMD EPYC, Intel Xeon)."]}